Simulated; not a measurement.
{"formula": "Y2VO4(AsO4)", "space_group": "I-4m2", "property": "Seebeck coefficient against doping and temperature", "of": {"carriers": "holes"}, "method": {"name": "Boltzmann equation at a constant relaxation time, on r²SCAN's bands with spin–orbit coupling", "program": "The DFT code and BoltzTraP2 26.3.1", "known_error": "In our only tests with gaps over 1 eV in r²SCAN, on three oxides and TiCoSb, whose gaps reach 2.2 eV, it fell short of all 14 measured coefficients, typically by a third."}, "notes": ["BoltzTraP2 interpolated the bands from 103 k-points that symmetry leaves distinct, and misses further points near the edges by about 1 meV.", "Each mass is that of one parabolic band with as many holes and the same conductivity or Seebeck coefficient.", "The values without an axis are for grains of all orientations side by side.", "While one sign of carrier conducts, the coefficient depends on how the relaxation time changes with energy, and not on its length. The second set of values has scattering in proportion to the density of states, which in doped crystals missed measurements by more, nearly always falling short, and sometimes had the wrong sign.", "Doping only moves the Fermi level in the static crystal's bands, which is crude at 10²¹ per cm³. Phonon drag and polarons are left out, and whether the crystal can be so doped or so heated isn't calculated.", "The remaining notes are on the crystal's structure and ground state.", "In our tests on thirteen oxides of pentavalent V, the gap in r²SCAN was from 13% narrower than the measured one to 30% wider, and more often wider."], "caution": "Some of these results are doubtful; see the notes after them.", "structure": {"cell": {"a": 7.099, "c": 6.291}, "sites": [["Y", "2a", 0, 0, 0], ["Y", "2c", 0, 0.5, 0.25], ["V", "2b", 0, 0, 0.5], ["As", "2d", 0, 0.5, 0.75], ["O", "8i", 0.1837, 0, 0.6747], ["O", "8i", 0.3187, 0, 0.0765]], "relaxed_in": "r²SCAN", "starting_structure": "a calculated one, made by putting other elements into a structure from the Materials Project or the Crystallography Open Database and relaxing it with the learned potential PET-OMat"}, "values": {"net_doping_per_cm3": [1e+18, 1e+19, 1e+20, 1e+21], "seebeck_coefficient_microvolt_per_K": {"300 K": [713, 515, 319, 149], "600 K": [826, 628, 430, 242], "900 K": [874, 676, 478, 282]}, "seebeck_coefficient_with_scattering_by_density_of_states_microvolt_per_K": {"300 K": [657, 458, 263, 88], "600 K": [753, 555, 358, 174], "900 K": [816, 618, 420, 230]}, "seebeck_coefficient_by_axis_microvolt_per_K": {"a": {"300 K": [703, 505, 310, 140], "600 K": [814, 615, 418, 231], "900 K": [864, 666, 468, 273]}, "c": {"300 K": [754, 556, 359, 177], "600 K": [861, 662, 464, 270], "900 K": [897, 698, 500, 302]}}, "conductivity_over_relaxation_time_1e18_per_ohm_m_s": {"300 K": [0.0072, 0.072, 0.72, 7.0], "600 K": [0.0069, 0.069, 0.69, 6.9], "900 K": [0.0066, 0.066, 0.66, 6.5]}, "conductivity_over_relaxation_time_by_axis_1e18_per_ohm_m_s": {"a": {"300 K": [0.0088, 0.087, 0.87, 8.1], "600 K": [0.0077, 0.077, 0.77, 7.4], "900 K": [0.0069, 0.069, 0.69, 6.7]}, "c": {"300 K": [0.0041, 0.041, 0.42, 5.0], "600 K": [0.0054, 0.054, 0.55, 5.8], "900 K": [0.0059, 0.059, 0.59, 6.0]}}, "fermi_level_below_the_valence_band_top_eV": {"300 K": [-0.15, -0.09, -0.03, 0.05], "600 K": [-0.36, -0.24, -0.12, 0.01], "900 K": [-0.59, -0.41, -0.23, -0.05]}, "conductivity_mass_in_electron_masses": {"300 K": [3.9, 3.9, 3.9, 4.0], "600 K": [4.1, 4.1, 4.1, 4.1], "900 K": [4.3, 4.3, 4.3, 4.3]}, "seebeck_mass_in_electron_masses": {"300 K": [5.5, 5.5, 5.5, 6.0], "600 K": [6.6, 6.6, 6.6, 6.8], "900 K": [6.3, 6.3, 6.3, 6.3]}, "highest_power_factor_over_relaxation_time_1e10_W_per_m_K2_s": {"300 K": 16, "600 K": 40, "900 K": 52}, "doping_at_that_power_factor_per_cm3": {"300 K": 1e+21, "600 K": 1e+21, "900 K": 1e+21}, "seebeck_coefficient_at_that_power_factor_microvolt_per_K": {"300 K": 149, "600 K": 242, "900 K": 282}, "gap_of_these_bands_eV": 3.84}, "ground_state": {"method": "r²SCAN", "program": "dft", "energy_above_hull_meV_per_atom": 0, "magnetic_order": "none"}, "notes_on_the_results": {"notes": ["The bands have a gap of 3.84 eV, against a gap of 3.84 eV without spin–orbit coupling.", "Within 0.3 eV of their top, the valence bands have maxima at Γ (one valley), at a point near k = (0, 0, 0.38) (2 valleys, 0.14 eV lower) and at a point near k = (0, 0, 0.4) (2 valleys, 0.15 eV lower). Here k is in the reciprocal axes of the conventional cell. Valleys with a barrier of under 15 meV between them count as one.", "The highest power factor is sought among the dopings of 10¹⁷ to 10²¹ per cm³ that give the coefficient the carriers' own sign, and leave the Fermi level within 0.5 eV of the gap. At 300, 600 and 900 K it is still rising at one of those limits."]}, "run_times": {"this_property": ["r²SCAN+SOC single point with band energies, 2 runs (12 atoms, 4×4×4 k-mesh): 12 s (bands at 36 k-points) and 23 s (bands at 91 k-points) on 16 vCPUs (AMD EPYC).", "BoltzTraP2, band interpolation and Boltzmann transport (12 atoms, 26 bands, 103 irreducible k-points): 11 s on 4 vCPUs (AMD EPYC).", "BoltzTraP2, band interpolation and search for valleys (12 atoms, 26 bands, 103 irreducible k-points): 3 s on 4 vCPUs (AMD EPYC).", "Together these used 10 vCPU-minutes."]}}